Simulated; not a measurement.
{"material": "amorphous As₂₈In₁₂Se₆₀", "nominal_atomic_percent": {"As": 28.0, "In": 12.0, "Se": 60.0}, "how_its_cells_were_made": "A learned potential (a NEP) cooled 6 melts of about 100 atoms (starting temperature 1200 K) at 0.7 K/ps, under 0.3 GPa, and another, PET-MAD, annealed them. VASP, in r²SCAN+rVV10 without spin, then relaxed each glass's atoms and volume at 0 K. The melts were cooled under a load, which was chosen to bring six trial glasses near their measured densities. So fast a quench leaves more disorder than a real glass has, and the composition may really crystallise or unmix.", "cell": "Number 4 of 6. One cell's values scatter about the glass's.", "atoms_in_the_cell": {"As": 28, "In": 12, "Se": 60}, "structure": {"method": "A learned potential's quench, last relaxed in r²SCAN+rVV10 by our DFT code.", "cubic_cell_side_angstrom": 14.179, "positions_angstrom": {"As": [[0.05, 12.95, 0.94], [12.14, 3.66, 10.35], [11.54, 1.8, 1.81], [9.74, 0.38, 10.35], [4.84, 7.38, 11.53], [7.25, 12.15, 0.99], [6.19, 4.96, 2.53], [12.7, 8.0, 0.78], [10.05, 11.86, 12.3], [7.41, 5.35, 4.64], [0.8, 1.8, 9.16], [4.73, 10.26, 13.88], [9.19, 13.73, 6.7], [1.22, 10.81, 13.07], [11.25, 5.4, 7.73], [0.03, 3.72, 6.0], [5.28, 0.52, 0.33], [5.68, 11.92, 5.6], [8.81, 8.15, 5.82], [11.89, 11.25, 6.63], [0.17, 5.41, 12.68], [8.86, 1.04, 13.73], [8.03, 8.98, 13.08], [2.63, 7.52, 7.17], [4.34, 4.47, 14.11], [4.44, 6.64, 2.9], [13.85, 7.11, 9.56], [2.49, 12.0, 0.81]], "In": [[7.9, 6.06, 9.44], [5.62, 4.39, 7.58], [3.94, 0.57, 7.75], [2.15, 3.3, 3.09], [13.71, 10.18, 3.56], [10.6, 8.83, 8.67], [3.46, 9.73, 4.29], [9.29, 7.16, 2.42], [7.58, 1.14, 3.07], [4.36, 2.77, 10.5], [0.73, 6.67, 3.9], [2.82, 13.61, 11.03]], "Se": [[5.89, 0.06, 6.13], [5.36, 8.05, 4.6], [5.14, 0.15, 10.11], [3.93, 12.2, 4.03], [4.44, 11.18, 7.68], [12.28, 4.17, 12.7], [7.1, 6.69, 12.03], [1.9, 1.97, 11.37], [1.7, 8.93, 2.59], [11.44, 13.52, 7.42], [13.97, 11.79, 5.54], [8.41, 1.03, 8.43], [6.47, 3.26, 5.36], [9.09, 4.58, 7.48], [12.44, 7.87, 3.23], [9.33, 2.37, 11.74], [2.63, 11.02, 11.22], [2.53, 10.02, 6.89], [7.03, 6.71, 1.18], [9.44, 1.56, 4.99], [12.85, 1.3, 10.14], [0.38, 7.65, 6.32], [14.01, 12.78, 12.71], [2.06, 7.46, 9.51], [2.94, 14.1, 13.89], [2.26, 3.46, 0.49], [9.63, 4.97, 3.82], [9.78, 9.62, 11.48], [10.31, 6.79, 10.25], [4.99, 1.36, 2.51], [8.16, 12.99, 11.35], [11.1, 0.26, 0.02], [14.08, 6.0, 0.83], [5.83, 6.9, 8.07], [11.19, 7.55, 6.32], [13.96, 0.97, 1.73], [6.27, 10.35, 12.03], [8.04, 12.76, 3.13], [10.55, 7.17, 0.17], [11.26, 0.52, 3.87], [13.77, 7.65, 11.91], [2.35, 1.21, 4.64], [6.78, 3.53, 9.78], [1.56, 13.74, 8.53], [3.05, 5.36, 4.48], [3.57, 5.28, 11.88], [9.33, 11.07, 0.32], [0.25, 1.35, 5.7], [9.18, 9.38, 3.8], [12.61, 10.46, 8.8], [8.57, 9.9, 7.45], [0.07, 4.7, 9.64], [11.9, 3.39, 6.48], [13.82, 4.19, 3.62], [6.26, 10.02, 1.56], [3.33, 3.17, 7.97], [8.86, 2.72, 1.31], [5.54, 2.54, 13.15], [3.84, 8.04, 13.66], [12.52, 11.52, 1.64]]}}, "density": {"method": "The volume that VASP's r²SCAN+rVV10 gave after the learned potential's quench.", "known_error": "It was about 4% under the measured density in 32 chalcogenide glasses and films.", "g_per_cm3": 4.78}, "thermal_conductivity": {"method": "Calculated by the harmonic theory of Allen and Feldman, in r²SCAN+rVV10 without spin, by our plane-wave PAW DFT code. That relaxed the cell's atoms again at its volume, to 0.003 eV/Å, and found its force constants by perturbation theory, at 300 eV and Γ. They were interpolated to 4×4×4 wavevectors, with the long-ranged forces of the Born charges. A mode's diffusivity sums its couplings to the others by the heat flux, and we gave that sum's delta function a Gaussian's standard deviation of 0.38 meV, which is four spacings of the lower half of the modes. The modes have Bose–Einstein statistics, and the structure is frozen at every temperature. Anharmonicity, the long free paths of sound waves, any electrons' heat and a film's interfaces are left out.", "known_error": "It usually reads low, and it failed its check on changes. For about 35 chalcogenide glasses and films at room temperature, it gave a median of about 0.75 of the measured value, and 0.6 to 1.15 for eight in ten. Most bulk selenides read about 0.7, as did Ge₂Sb₂Te₅, the best-measured film, while one laboratory's films and two Te-rich glasses mostly read high. It followed the changes among bulk Ge–Ga–Se glasses, but among like tellurides it did worse than assuming none. Other temperatures are unchecked, and many such glasses soften or crystallise below 600 K.", "at_300_k_w_per_m_k": 0.159, "along_x_y_and_z_at_300_k_w_per_m_k": [0.15, 0.146, 0.183], "by_temperature_w_per_m_k": {"100 K": 0.142, "150 K": 0.152, "200 K": 0.156, "250 K": 0.158, "300 K": 0.159, "400 K": 0.161, "500 K": 0.161, "600 K": 0.162}}, "dielectric_response": {"method": "Perturbation theory in r²SCAN+rVV10 by our DFT code, on one shifted k-point, with the ions' part from the harmonic modes at Γ. One soft mode can dominate that part in a cell.", "known_error": "These weren't checked against measurements, and defect levels in a quenched cell's gap can inflate them. In 99 chalcogenide cells the electronic constant was a median 6% above that of a method in VASP, and the static one 9%.", "electronic_dielectric_constant": 8.9, "static_dielectric_constant": 17.7, "mean_born_charges_e": {"As": 1.84, "In": 3.0, "Se": -1.46}}, "run_times": ["r²SCAN+rVV10 relaxation, perturbation theory with a field and Allen–Feldman sums in our DFT code (100 atoms): 1,021 s on 16 vCPUs (AMD EPYC)."]}